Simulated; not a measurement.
{"material": "amorphous SiO₂/largely crystalline HfO₂ with an oxide layer of 50% Ac and 50% Ce, at 3.6×10¹⁴ cations/cm²", "family": "thinner and thicker dipole layers between amorphous silica and largely crystalline hafnia", "design": {"dopant": "Ce", "codopant": "Ac", "share": 50, "cations": 4}, "added_cations_1e14_per_cm2": {"Ac": 1.81, "Ce": 1.81}, "method": "Learned potentials made this structure. NEP89 quenched the two films, and PET-MAD relaxed them, and then, with every mass set to 25 u, melted the middle of the stack at 5000 K, held it at 3200 K for 4.5 ps, cooled it to 1400 K in 9 ps and then to 100 K, and relaxed it. r²SCAN at 500 eV (PAW, Γ point, dipole correction) then relaxed it for up to 12 steps, towards 0.12 eV/Å. Atoms tagged 0 stayed where the potentials put them, and those tagged 2 moved as one body. The undoped stacks' and crystalline oxides' values were calculated beforehand in the DFT code, with the same PAW files. A threshold shift is the vacuum step of a blank, which is the same stack with a layer of HfO₂, less this stack's. The blank's layer has as many cations as this one. What HSE06 adds to the blank is taken from a blank with eight. No cell was tested for whether bonds still join the silica to the hafnia.", "check_against_measurements": "At this dose the method failed its check. With La, Al and Y, mean shifts from the blank were 0.165 V off, where predicting no shift gives 0.166, though the three came out in the measured order. From the stack with no layer, which wasn't the check's zero, they were 0.05 V off. The measured values were interpolated or scaled from other doses, and the other elements and quantities are unchecked at this one. No measured shift was compared for Ac. No measured shift was compared for Ce.", "limits": "There is no silicon channel, gate metal or fixed charge, and the layer was put at the interface by hand. The potentials have no explicit long-range electrostatics. PET-MAD's energies favour large dipoles more than r²SCAN's do, so it probably exaggerates differences between layers. The slab's free faces can set its gap. The melt's height is fixed by an assumed volume for each oxide, which the added thickness mostly repeats.", "note": "This is one small glass. Its step scatters from glass to glass by 0.6 to 1.2 V, depending on the layer, so only the mean of many is a prediction. A state's shares are as the DFT code divides it among the atoms, and another division would give other shares.", "zero_of_the_shifts": "The blank only adds HfO₂ to HfO₂, which should shift nothing, yet its vacuum step lies 0.21 ± 0.05 V from that of the stack with no layer, for an unknown cause. So the zero of these shifts is unsure by about that much, and those from the blank were mostly more negative than the measured ones.", "threshold_shift_of_all_cells_V": {"mean": -0.385, "standard_error": 0.079, "cells": 124, "mean_from_the_stack_with_no_layer": -0.179}, "r2SCAN": {"vacuum_step_hafnia_less_silica_eV": -1.271, "slab_gap_eV": 1.954, "highest_filled_state_shares": {"O": 0.94, "Si": 0.0, "Hf": 0.05, "Ac": 0.01, "Ce": 0.0}, "lowest_empty_state_shares": {"O": 0.04, "Si": 0.0, "Hf": 0.0, "Ac": 0.0, "Ce": 0.96}, "threshold_shift_V": -0.14, "largest_force_left_eV_per_angstrom": 0.099, "dopants": {"Ac": {"effective_coordination_number": 6.18, "oxygen_bond_angstrom": 2.575, "share_of_its_oxygens_on_Si": 0.5, "share_of_its_oxygens_on_Hf": 0.58}, "Ce": {"effective_coordination_number": 5.23, "oxygen_bond_angstrom": 2.258, "share_of_its_oxygens_on_Si": 0.36, "share_of_its_oxygens_on_Hf": 0.64}}, "Si_O_Si_bridges": 42, "oxygens_on_one_Si": 12, "O_O_bonds": 0}, "structure_from_the_learned_potentials": {"cell_angstrom": [10.5, 10.5, 28.0], "elements": "O Si O Si O O Si Si O Si O Si O O O O Si O O O O Si Si O O O Si O O O O O Si O O O O Si O O O O Si O O Si Si Si O O O Si O O Si O O O O O O Si Si O O O O O Si Si Si Si O Hf O O Hf O O O Hf Hf O O O Hf O Hf O Hf O O Hf O O O O Hf O O O O O Hf Hf O O Hf Hf O O Hf Hf O Hf O O Hf O O O O O O O O Hf O Hf O Hf O O O O O O Hf O O O Hf Hf Hf Ac O O O Ce O O Ce Ac O O", "tags": "00111000011111000101011110011001010101110110101111110011011000000000001111222222211212111121222212111111212122222222212111122221112212121111211111111111111", "positions_angstrom": [[10.264, 2.8, 5.318], [2.263, 7.018, 6.863], [5.521, 3.616, 13.527], [7.355, 0.888, 11.754], [4.453, 0.774, 9.907], [3.798, 2.827, 8.108], [10.419, 5.594, 7.358], [8.931, 3.667, 5.827], [3.517, 6.931, 5.86], [5.426, 7.439, 10.861], [7.068, 0.809, 10.148], [3.904, 2.281, 9.653], [7.652, 8.156, 15.32], [1.419, 8.484, 10.414], [2.628, 7.058, 8.443], [5.298, 7.05, 7.684], [6.586, 6.3, 8.276], [8.652, 1.781, 12.128], [7.691, 7.498, 8.341], [5.959, 10.437, 16.95], [1.378, 5.684, 6.68], [9.976, 1.825, 11.202], [5.329, 2.907, 15.05], [9.378, 2.532, 9.877], [0.155, 0.406, 10.753], [4.754, 1.205, 6.166], [3.985, 2.627, 6.503], [5.835, 8.949, 10.38], [3.321, 2.691, 12.666], [5.816, 10.239, 8.137], [1.142, 0.468, 5.948], [7.766, 9.888, 12.127], [9.658, 3.0, 8.388], [2.994, 6.343, 13.786], [2.437, 2.69, 5.955], [4.835, 3.221, 10.673], [10.167, 6.987, 8.135], [5.596, 0.017, 15.307], [2.432, 2.134, 10.302], [2.409, 5.538, 17.28], [7.506, 3.908, 5.041], [1.807, 5.862, 10.859], [5.806, 10.403, 9.698], [3.308, 9.922, 7.258], [4.915, 9.14, 14.659], [5.055, 7.336, 6.096], [0.427, 9.63, 9.791], [9.078, 7.571, 9.177], [6.123, 6.257, 9.903], [0.698, 2.514, 12.076], [9.423, 9.094, 9.512], [4.934, 2.757, 12.253], [1.452, 8.335, 6.355], [1.031, 9.946, 8.355], [2.37, 7.152, 10.067], [2.285, 0.303, 12.484], [5.306, 8.948, 5.873], [3.811, 7.449, 10.763], [9.164, 6.786, 10.59], [5.923, 6.235, 5.231], [10.247, 4.506, 8.54], [1.723, 9.815, 6.933], [6.281, 4.722, 5.802], [6.855, 5.044, 7.291], [4.933, 3.802, 5.874], [8.547, 2.899, 7.21], [9.44, 5.187, 6.137], [0.447, 2.175, 7.803], [0.943, 2.064, 6.234], [4.836, 10.209, 6.831], [2.179, 1.759, 11.888], [9.614, 6.7, 12.146], [4.082, 0.001, 19.358], [0.442, 9.346, 17.247], [0.576, 6.381, 22.896], [0.571, 8.822, 22.957], [9.326, 2.434, 22.535], [2.322, 6.43, 20.937], [4.072, 6.38, 22.894], [2.323, 1.182, 20.953], [2.322, 7.676, 22.526], [3.823, 4.054, 17.648], [7.289, 2.411, 18.583], [9.322, 9.155, 21.144], [4.729, 1.382, 15.033], [5.825, 2.434, 22.535], [4.063, 7.695, 18.903], [5.807, 0.983, 18.79], [6.65, 2.946, 15.942], [2.396, 6.744, 18.922], [5.82, 6.434, 20.936], [0.486, 7.356, 12.798], [0.575, 5.017, 21.419], [2.323, 3.9, 21.138], [7.574, 8.823, 22.959], [0.573, 3.579, 22.954], [4.344, 2.259, 18.292], [9.323, 7.678, 22.528], [7.545, 10.415, 19.24], [5.715, 5.016, 17.472], [5.938, 7.612, 17.054], [9.191, 10.447, 17.228], [0.761, 8.53, 15.486], [9.309, 6.66, 18.873], [4.073, 10.269, 21.435], [0.517, 0.394, 19.19], [9.326, 6.43, 20.94], [0.604, 4.336, 17.261], [7.574, 10.27, 21.438], [5.825, 3.905, 21.14], [7.574, 1.137, 22.912], [2.324, 2.432, 22.535], [0.573, 10.269, 21.436], [9.327, 3.9, 21.136], [7.576, 5.017, 21.417], [0.576, 1.135, 22.912], [4.071, 8.821, 22.956], [9.121, 1.282, 18.724], [4.074, 1.135, 22.911], [9.598, 2.917, 17.601], [4.006, 5.166, 19.348], [8.454, 7.315, 13.103], [7.67, 5.23, 19.211], [5.824, 9.159, 21.148], [7.577, 3.579, 22.95], [5.824, 1.186, 20.953], [5.822, 7.677, 22.526], [9.295, 7.892, 17.206], [7.501, 8.909, 17.295], [2.135, 10.431, 17.156], [4.073, 5.016, 21.418], [2.322, 9.155, 21.144], [7.634, 5.381, 15.486], [9.324, 1.181, 20.954], [7.536, 7.776, 19.008], [7.571, 6.382, 22.89], [1.976, 2.938, 17.855], [2.468, 1.082, 18.68], [0.547, 5.307, 19.218], [4.192, 3.927, 15.642], [4.072, 3.578, 22.951], [7.646, 4.069, 17.329], [7.006, 8.778, 13.505], [5.767, 6.619, 18.808], [5.409, 6.271, 15.098], [0.782, 7.944, 18.709], [9.892, 5.17, 12.626], [6.988, 0.06, 14.528], [9.366, 6.577, 15.211], [5.794, 7.398, 12.464], [9.333, 5.404, 17.291], [1.55, 5.15, 12.972], [2.309, 8.781, 13.687], [5.922, 1.457, 12.324], [0.523, 4.951, 15.326]]}, "structure_after_r2SCAN": {"cell_angstrom": [10.5, 10.5, 28.0], "elements": "O Si O Si O O Si Si O Si O Si O O O O Si O O O O Si Si O O O Si O O O O O Si O O O O Si O O O O Si O O Si Si Si O O O Si O O Si O O O O O O Si Si O O O O O Si Si Si Si O Hf O O Hf O O O Hf Hf O O O Hf O Hf O Hf O O Hf O O O O Hf O O O O O Hf Hf O O Hf Hf O O Hf Hf O Hf O O Hf O O O O O O O O Hf O Hf O Hf O O O O O O Hf O O O Hf Hf Hf Ac O O O Ce O O Ce Ac O O", "tags": "00111000011111000101011110011001010101110110101111110011011000000000001111222222211212111121222212111111212122222222212111122221112212121111211111111111111", "positions_angstrom": [[10.264, 2.8, 5.318], [2.263, 7.018, 6.863], [5.334, 3.476, 13.511], [7.325, 0.787, 11.77], [4.416, 0.72, 9.905], [3.798, 2.827, 8.108], [10.419, 5.594, 7.358], [8.931, 3.667, 5.827], [3.517, 6.931, 5.86], [5.344, 7.342, 10.812], [7.056, 0.69, 10.165], [3.855, 2.224, 9.628], [7.17, 7.792, 15.217], [1.372, 8.434, 10.396], [2.628, 7.058, 8.443], [5.298, 7.05, 7.684], [6.586, 6.3, 8.276], [8.604, 1.718, 12.12], [7.691, 7.498, 8.341], [5.474, 10.158, 16.825], [1.378, 5.684, 6.68], [9.909, 1.79, 11.177], [4.944, 2.661, 14.945], [9.327, 2.532, 9.867], [0.101, 0.392, 10.705], [4.754, 1.205, 6.166], [3.985, 2.627, 6.503], [5.743, 8.879, 10.39], [3.254, 2.499, 12.587], [5.816, 10.239, 8.137], [1.142, 0.468, 5.948], [7.739, 9.808, 12.195], [9.658, 3.0, 8.388], [2.742, 6.241, 13.762], [2.437, 2.69, 5.955], [4.778, 3.16, 10.65], [10.167, 6.987, 8.135], [5.219, -0.216, 15.178], [2.366, 2.037, 10.234], [1.919, 5.188, 17.136], [7.506, 3.908, 5.041], [1.701, 5.763, 10.745], [5.764, 10.338, 9.704], [3.308, 9.922, 7.258], [4.551, 8.946, 14.489], [5.055, 7.336, 6.096], [0.41, 9.601, 9.775], [9.067, 7.558, 9.161], [6.096, 6.196, 9.87], [0.651, 2.461, 12.033], [9.407, 9.071, 9.512], [4.855, 2.623, 12.199], [1.452, 8.335, 6.355], [1.031, 9.946, 8.355], [2.3, 7.092, 10.047], [2.123, 0.165, 12.417], [5.306, 8.948, 5.873], [3.739, 7.324, 10.748], [9.049, 6.719, 10.534], [5.923, 6.235, 5.231], [10.247, 4.506, 8.54], [1.723, 9.815, 6.933], [6.281, 4.722, 5.802], [6.855, 5.044, 7.291], [4.933, 3.802, 5.874], [8.547, 2.899, 7.21], [9.44, 5.187, 6.137], [0.447, 2.175, 7.803], [0.943, 2.064, 6.234], [4.836, 10.209, 6.831], [2.092, 1.62, 11.811], [9.463, 6.612, 12.086], [3.58, -0.326, 19.194], [-0.084, 9.012, 17.148], [0.069, 6.01, 22.736], [0.063, 8.452, 22.797], [8.818, 2.064, 22.374], [1.814, 6.059, 20.777], [3.564, 6.009, 22.734], [1.815, 0.811, 20.793], [1.814, 7.305, 22.366], [3.355, 3.734, 17.461], [6.818, 2.082, 18.493], [8.815, 8.784, 20.984], [4.362, 1.135, 14.831], [5.317, 2.064, 22.375], [3.539, 7.348, 18.788], [5.309, 0.684, 18.643], [6.205, 2.599, 15.91], [1.892, 6.377, 18.776], [5.312, 6.063, 20.776], [0.383, 7.199, 12.65], [0.068, 4.646, 21.259], [1.815, 3.529, 20.978], [7.066, 8.452, 22.799], [0.066, 3.208, 22.793], [3.849, 1.921, 18.09], [8.815, 7.307, 22.367], [7.037, 10.057, 19.074], [5.241, 4.72, 17.319], [5.412, 7.36, 16.957], [8.691, 10.139, 17.069], [0.215, 8.131, 15.415], [8.822, 6.336, 18.741], [3.565, 9.898, 21.275], [0.026, 0.017, 19.017], [8.818, 6.059, 20.78], [0.137, 3.987, 17.125], [7.067, 9.9, 21.277], [5.317, 3.534, 20.98], [7.067, 0.766, 22.752], [1.816, 2.061, 22.375], [0.065, 9.898, 21.276], [8.819, 3.53, 20.976], [7.069, 4.646, 21.256], [0.069, 0.764, 22.752], [3.564, 8.45, 22.795], [8.612, 0.949, 18.57], [3.567, 0.764, 22.75], [9.108, 2.585, 17.47], [3.511, 4.805, 19.191], [8.344, 7.26, 13.053], [7.186, 4.882, 19.071], [5.317, 8.788, 20.988], [7.069, 3.208, 22.79], [5.316, 0.815, 20.793], [5.315, 7.306, 22.366], [8.78, 7.591, 17.118], [6.994, 8.596, 17.201], [1.628, 10.089, 16.944], [3.565, 4.645, 21.258], [1.814, 8.784, 20.984], [7.252, 5.027, 15.385], [8.816, 0.81, 20.794], [7.032, 7.426, 18.896], [7.064, 6.011, 22.73], [1.501, 2.577, 17.662], [1.978, 0.73, 18.488], [0.072, 4.936, 19.089], [3.748, 3.634, 15.47], [3.565, 3.207, 22.791], [7.204, 3.764, 17.219], [6.812, 8.624, 13.428], [5.254, 6.295, 18.66], [5.057, 6.053, 14.923], [0.275, 7.583, 18.593], [9.666, 5.064, 12.546], [6.683, -0.174, 14.54], [8.979, 6.256, 15.127], [5.695, 7.216, 12.398], [8.9, 5.094, 17.178], [1.343, 5.055, 12.844], [1.997, 8.717, 13.791], [5.879, 1.358, 12.302], [0.091, 4.67, 15.219]]}, "run_times": ["melt and quench of 2 cells with the learned potential PET-MAD, 64 runs (155 atoms): 1,849 to 4,348 s each on 4 vCPUs (AMD EPYC, Intel Xeon).", "r²SCAN relaxation, 128 runs (155 atoms): 403 to 8,822 s each on 16 vCPUs (AMD EPYC, Intel Xeon).", "HSE06 single point, 4 runs (155 atoms): 722 to 1,228 s each on 16 vCPUs (AMD EPYC, Intel Xeon)."]}